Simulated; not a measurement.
{"series": "A molecule breaks one of a surface atom's bonds (the proton's relay: none; the surface: amorphous SiO₂ with 4.1 OH per nm²; the site: 2; the bond: to *O (a back bond); the atom's end groups: F₂; the atom's bonds to the solid: 2)", "what_changes": "the etchant", "about": "These values are gathered from the members' own records, and the series may have further members that aren't given here. A pair of members is compared in the methods that have both. The methods disagree on it if two put it in opposite orders, each by more than any stated margin, and it's otherwise too close to tell if one is within that margin. Signs are counted likewise. A percentage is null where the mean size is within the margin. Agreement between methods doesn't show that they're right.", "quantities": [{"quantity": "the barrier from the lowest earlier minimum on the surface to the saddle, in eV", "methods_and_checks": ["Plane-wave PAW DFT on slabs in the DFT code, with no zero-point terms. A learned potential proposed the structures, r²SCAN+rVV10 converged them, and any other method is a single point on those. Where 17 saddles from the same search were set against experiments, mostly for small molecules on silicon and metals, r²SCAN+rVV10's energy from the gas was off by 0.38 eV on average (70% of their mean size), and too low in 16. Against seven measured activation energies of eliminations from silanes, halodisilanes and germanes in the gas, r²SCAN+rVV10 with zero-point terms was off by 0.18 eV on average (8%), and missed our mark on the changes between like reactions (0.28 eV off, or about 100% of their mean size). On those molecules ωB97M-V (7%) and CCSD(T) (5%) met our marks. The highest step of one atom's removal didn't predict the measured activation energies of eight whole etches of Si and SiO₂, and missed our mark. Three of those, all by halogens or their atoms, had a stage for which no path to a stable product was found, and the other five were off by 0.8 eV on average (about 80%). RPBE has no dispersion term, so can put a state that dispersion binds, as it does a large adsorbed molecule, far too high. The methods' agreement is therefore also counted without it. A value “on a cluster” is a hybrid's on the slab, corrected to the named method on a cluster that is cut from it, and so isn't independent of that hybrid's."], "members": [{"member": "HCl", "note": "Its own record lists a doubt.", "r²SCAN+rVV10": 1.5, "CCSD(T) on a cluster": 1.64, "HSE06-D3(BJ)": 1.5, "rev-vdW-DF2": 1.5, "RPBE": 1.66, "ωB97M-V": 1.53}, {"member": "HF", "note": "Its own record lists a doubt.", "r²SCAN+rVV10": 1.2, "CCSD(T) on a cluster": 1.36, "HSE06-D3(BJ)": 1.25, "rev-vdW-DF2": 1.16, "RPBE": 1.21, "ωB97M-V": 1.26}, {"member": "H₂O", "note": "Its own record lists a doubt.", "r²SCAN+rVV10": 1.44, "CCSD(T) on a cluster": 1.61, "HSE06-D3(BJ)": 1.39, "rev-vdW-DF2": 1.35, "RPBE": 1.41, "ωB97M-V": 1.52}], "agreement": {"margin": 0.03, "all methods but CCSD(T) on a cluster and RPBE": {"on_each_member's_sign": {"agree": 3, "disagree": 0}, "on_each_pair's_order": {"agree": 2, "disagree": 0, "too_close_to_tell": 1}}, "all methods": {"on_each_member's_sign": {"agree": 3, "disagree": 0}, "on_each_pair's_order": {"agree": 2, "disagree": 0, "too_close_to_tell": 1}}, "HSE06-D3(BJ) against r²SCAN+rVV10": {"on_each_member's_sign": {"agree": 3, "disagree": 0}, "on_each_pair's_order": {"agree": 3, "disagree": 0}, "mean_difference": 0.0, "mean_absolute_difference_as_percent_of_the_mean_size": 2.4, "mean_absolute_difference_in_changes_between_members_as_percent_of_their_mean_size": 33.3}, "rev-vdW-DF2 against r²SCAN+rVV10": {"on_each_member's_sign": {"agree": 3, "disagree": 0}, "on_each_pair's_order": {"agree": 3, "disagree": 0}, "mean_difference": -0.0433, "mean_absolute_difference_as_percent_of_the_mean_size": 3.1, "mean_absolute_difference_in_changes_between_members_as_percent_of_their_mean_size": 30.0}, "ωB97M-V against r²SCAN+rVV10": {"on_each_member's_sign": {"agree": 3, "disagree": 0}, "on_each_pair's_order": {"agree": 2, "disagree": 0, "too_close_to_tell": 1}, "mean_difference": 0.0567, "mean_absolute_difference_as_percent_of_the_mean_size": 4.1, "mean_absolute_difference_in_changes_between_members_as_percent_of_their_mean_size": 16.7}, "CCSD(T) on a cluster against r²SCAN+rVV10": {"on_each_member's_sign": {"agree": 3, "disagree": 0}, "on_each_pair's_order": {"agree": 2, "disagree": 0, "too_close_to_tell": 1}, "mean_difference": 0.157, "mean_absolute_difference_as_percent_of_the_mean_size": 11.4, "mean_absolute_difference_in_changes_between_members_as_percent_of_their_mean_size": 10.0}, "RPBE against r²SCAN+rVV10": {"on_each_member's_sign": {"agree": 3, "disagree": 0}, "on_each_pair's_order": {"agree": 3, "disagree": 0}, "mean_difference": 0.0467, "mean_absolute_difference_as_percent_of_the_mean_size": 4.8, "mean_absolute_difference_in_changes_between_members_as_percent_of_their_mean_size": 63.3}}}, {"quantity": "the largest rise on the whole way from the reactants to the products, any desorption included, in eV", "methods_and_checks": ["Plane-wave PAW DFT on slabs in the DFT code, with no zero-point terms. A learned potential proposed the structures, r²SCAN+rVV10 converged them, and any other method is a single point on those. Where 17 saddles from the same search were set against experiments, mostly for small molecules on silicon and metals, r²SCAN+rVV10's energy from the gas was off by 0.38 eV on average (70% of their mean size), and too low in 16. Against seven measured activation energies of eliminations from silanes, halodisilanes and germanes in the gas, r²SCAN+rVV10 with zero-point terms was off by 0.18 eV on average (8%), and missed our mark on the changes between like reactions (0.28 eV off, or about 100% of their mean size). On those molecules ωB97M-V (7%) and CCSD(T) (5%) met our marks. The highest step of one atom's removal didn't predict the measured activation energies of eight whole etches of Si and SiO₂, and missed our mark. Three of those, all by halogens or their atoms, had a stage for which no path to a stable product was found, and the other five were off by 0.8 eV on average (about 80%). RPBE has no dispersion term, so can put a state that dispersion binds, as it does a large adsorbed molecule, far too high. The methods' agreement is therefore also counted without it. A value “on a cluster” is a hybrid's on the slab, corrected to the named method on a cluster that is cut from it, and so isn't independent of that hybrid's."], "members": [{"member": "HCl", "note": "Its own record lists a doubt.", "r²SCAN+rVV10": 1.5, "CCSD(T) on a cluster": 1.64, "HSE06-D3(BJ)": 1.5, "rev-vdW-DF2": 1.5, "RPBE": 1.66, "ωB97M-V": 1.53}, {"member": "HF", "note": "Its own record lists a doubt.", "r²SCAN+rVV10": 1.2, "CCSD(T) on a cluster": 1.36, "HSE06-D3(BJ)": 1.25, "rev-vdW-DF2": 1.16, "RPBE": 1.21, "ωB97M-V": 1.26}, {"member": "H₂O", "note": "Its own record lists a doubt.", "r²SCAN+rVV10": 1.44, "CCSD(T) on a cluster": 1.61, "HSE06-D3(BJ)": 1.39, "rev-vdW-DF2": 1.35, "RPBE": 1.41, "ωB97M-V": 1.52}], "agreement": {"margin": 0.03, "all methods but CCSD(T) on a cluster and RPBE": {"on_each_member's_sign": {"agree": 3, "disagree": 0}, "on_each_pair's_order": {"agree": 2, "disagree": 0, "too_close_to_tell": 1}}, "all methods": {"on_each_member's_sign": {"agree": 3, "disagree": 0}, "on_each_pair's_order": {"agree": 2, "disagree": 0, "too_close_to_tell": 1}}, "HSE06-D3(BJ) against r²SCAN+rVV10": {"on_each_member's_sign": {"agree": 3, "disagree": 0}, "on_each_pair's_order": {"agree": 3, "disagree": 0}, "mean_difference": 0.0, "mean_absolute_difference_as_percent_of_the_mean_size": 2.4, "mean_absolute_difference_in_changes_between_members_as_percent_of_their_mean_size": 33.3}, "rev-vdW-DF2 against r²SCAN+rVV10": {"on_each_member's_sign": {"agree": 3, "disagree": 0}, "on_each_pair's_order": {"agree": 3, "disagree": 0}, "mean_difference": -0.0433, "mean_absolute_difference_as_percent_of_the_mean_size": 3.1, "mean_absolute_difference_in_changes_between_members_as_percent_of_their_mean_size": 30.0}, "ωB97M-V against r²SCAN+rVV10": {"on_each_member's_sign": {"agree": 3, "disagree": 0}, "on_each_pair's_order": {"agree": 2, "disagree": 0, "too_close_to_tell": 1}, "mean_difference": 0.0567, "mean_absolute_difference_as_percent_of_the_mean_size": 4.1, "mean_absolute_difference_in_changes_between_members_as_percent_of_their_mean_size": 16.7}, "CCSD(T) on a cluster against r²SCAN+rVV10": {"on_each_member's_sign": {"agree": 3, "disagree": 0}, "on_each_pair's_order": {"agree": 2, "disagree": 0, "too_close_to_tell": 1}, "mean_difference": 0.157, "mean_absolute_difference_as_percent_of_the_mean_size": 11.4, "mean_absolute_difference_in_changes_between_members_as_percent_of_their_mean_size": 10.0}, "RPBE against r²SCAN+rVV10": {"on_each_member's_sign": {"agree": 3, "disagree": 0}, "on_each_pair's_order": {"agree": 3, "disagree": 0}, "mean_difference": 0.0467, "mean_absolute_difference_as_percent_of_the_mean_size": 4.8, "mean_absolute_difference_in_changes_between_members_as_percent_of_their_mean_size": 63.3}}}, {"quantity": "the saddle's energy from the gas, in eV", "methods_and_checks": ["Plane-wave PAW DFT on slabs in the DFT code, with no zero-point terms. A learned potential proposed the structures, r²SCAN+rVV10 converged them, and any other method is a single point on those. Where 17 saddles from the same search were set against experiments, mostly for small molecules on silicon and metals, r²SCAN+rVV10's energy from the gas was off by 0.38 eV on average (70% of their mean size), and too low in 16. Against seven measured activation energies of eliminations from silanes, halodisilanes and germanes in the gas, r²SCAN+rVV10 with zero-point terms was off by 0.18 eV on average (8%), and missed our mark on the changes between like reactions (0.28 eV off, or about 100% of their mean size). On those molecules ωB97M-V (7%) and CCSD(T) (5%) met our marks. The highest step of one atom's removal didn't predict the measured activation energies of eight whole etches of Si and SiO₂, and missed our mark. Three of those, all by halogens or their atoms, had a stage for which no path to a stable product was found, and the other five were off by 0.8 eV on average (about 80%). RPBE has no dispersion term, so can put a state that dispersion binds, as it does a large adsorbed molecule, far too high. The methods' agreement is therefore also counted without it. A value “on a cluster” is a hybrid's on the slab, corrected to the named method on a cluster that is cut from it, and so isn't independent of that hybrid's."], "members": [{"member": "HCl", "note": "Its own record lists a doubt.", "r²SCAN+rVV10": 0.97, "CCSD(T) on a cluster": 1.22, "HSE06-D3(BJ)": 0.99, "rev-vdW-DF2": 1.01, "RPBE": 1.52, "ωB97M-V": 1.09}, {"member": "HF", "note": "Its own record lists a doubt.", "r²SCAN+rVV10": 0.44, "CCSD(T) on a cluster": 0.7, "HSE06-D3(BJ)": 0.58, "rev-vdW-DF2": 0.48, "RPBE": 0.84, "ωB97M-V": 0.58}, {"member": "H₂O", "note": "Its own record lists a doubt.", "r²SCAN+rVV10": 0.61, "CCSD(T) on a cluster": 0.86, "HSE06-D3(BJ)": 0.62, "rev-vdW-DF2": 0.58, "RPBE": 0.99, "ωB97M-V": 0.75}], "agreement": {"margin": 0.03, "all methods but CCSD(T) on a cluster and RPBE": {"on_each_member's_sign": {"agree": 3, "disagree": 0}, "on_each_pair's_order": {"agree": 3, "disagree": 0}}, "all methods": {"on_each_member's_sign": {"agree": 3, "disagree": 0}, "on_each_pair's_order": {"agree": 3, "disagree": 0}}, "HSE06-D3(BJ) against r²SCAN+rVV10": {"on_each_member's_sign": {"agree": 3, "disagree": 0}, "on_each_pair's_order": {"agree": 3, "disagree": 0}, "mean_difference": 0.0567, "mean_absolute_difference_as_percent_of_the_mean_size": 8.4, "mean_absolute_difference_in_changes_between_members_as_percent_of_their_mean_size": 24.5}, "rev-vdW-DF2 against r²SCAN+rVV10": {"on_each_member's_sign": {"agree": 3, "disagree": 0}, "on_each_pair's_order": {"agree": 3, "disagree": 0}, "mean_difference": 0.0167, "mean_absolute_difference_as_percent_of_the_mean_size": 5.4, "mean_absolute_difference_in_changes_between_members_as_percent_of_their_mean_size": 13.2}, "ωB97M-V against r²SCAN+rVV10": {"on_each_member's_sign": {"agree": 3, "disagree": 0}, "on_each_pair's_order": {"agree": 3, "disagree": 0}, "mean_difference": 0.133, "mean_absolute_difference_as_percent_of_the_mean_size": 19.8, "mean_absolute_difference_in_changes_between_members_as_percent_of_their_mean_size": 3.8}, "CCSD(T) on a cluster against r²SCAN+rVV10": {"on_each_member's_sign": {"agree": 3, "disagree": 0}, "on_each_pair's_order": {"agree": 3, "disagree": 0}, "mean_difference": 0.253, "mean_absolute_difference_as_percent_of_the_mean_size": 37.6, "mean_absolute_difference_in_changes_between_members_as_percent_of_their_mean_size": 1.9}, "RPBE against r²SCAN+rVV10": {"on_each_member's_sign": {"agree": 3, "disagree": 0}, "on_each_pair's_order": {"agree": 3, "disagree": 0}, "mean_difference": 0.443, "mean_absolute_difference_as_percent_of_the_mean_size": 65.8, "mean_absolute_difference_in_changes_between_members_as_percent_of_their_mean_size": 32.1}}}, {"quantity": "the adsorption energy, in eV", "methods_and_checks": ["Plane-wave PAW DFT on slabs in the DFT code, with no zero-point terms. A learned potential proposed the structures, r²SCAN+rVV10 converged them, and any other method is a single point on those. Where 17 saddles from the same search were set against experiments, mostly for small molecules on silicon and metals, r²SCAN+rVV10's energy from the gas was off by 0.38 eV on average (70% of their mean size), and too low in 16. Against seven measured activation energies of eliminations from silanes, halodisilanes and germanes in the gas, r²SCAN+rVV10 with zero-point terms was off by 0.18 eV on average (8%), and missed our mark on the changes between like reactions (0.28 eV off, or about 100% of their mean size). On those molecules ωB97M-V (7%) and CCSD(T) (5%) met our marks. The highest step of one atom's removal didn't predict the measured activation energies of eight whole etches of Si and SiO₂, and missed our mark. Three of those, all by halogens or their atoms, had a stage for which no path to a stable product was found, and the other five were off by 0.8 eV on average (about 80%). RPBE has no dispersion term, so can put a state that dispersion binds, as it does a large adsorbed molecule, far too high. The methods' agreement is therefore also counted without it. A value “on a cluster” is a hybrid's on the slab, corrected to the named method on a cluster that is cut from it, and so isn't independent of that hybrid's."], "members": [{"member": "HCl", "note": "Its own record lists a doubt.", "r²SCAN+rVV10": -0.53, "CCSD(T) on a cluster": -0.43, "HSE06-D3(BJ)": -0.51, "rev-vdW-DF2": -0.49, "RPBE": -0.14, "ωB97M-V": -0.44}, {"member": "HF", "note": "Its own record lists a doubt.", "r²SCAN+rVV10": -0.76, "CCSD(T) on a cluster": -0.66, "HSE06-D3(BJ)": -0.67, "rev-vdW-DF2": -0.68, "RPBE": -0.37, "ωB97M-V": -0.68}, {"member": "H₂O", "note": "Its own record lists a doubt.", "r²SCAN+rVV10": -0.83, "CCSD(T) on a cluster": -0.76, "HSE06-D3(BJ)": -0.77, "rev-vdW-DF2": -0.76, "RPBE": -0.42, "ωB97M-V": -0.76}], "agreement": {"margin": 0.03, "all methods but CCSD(T) on a cluster and RPBE": {"on_each_member's_sign": {"agree": 3, "disagree": 0}, "on_each_pair's_order": {"agree": 3, "disagree": 0}}, "all methods": {"on_each_member's_sign": {"agree": 3, "disagree": 0}, "on_each_pair's_order": {"agree": 3, "disagree": 0}}, "HSE06-D3(BJ) against r²SCAN+rVV10": {"on_each_member's_sign": {"agree": 3, "disagree": 0}, "on_each_pair's_order": {"agree": 3, "disagree": 0}, "mean_difference": 0.0567, "mean_absolute_difference_as_percent_of_the_mean_size": 8.0, "mean_absolute_difference_in_changes_between_members_as_percent_of_their_mean_size": 23.3}, "rev-vdW-DF2 against r²SCAN+rVV10": {"on_each_member's_sign": {"agree": 3, "disagree": 0}, "on_each_pair's_order": {"agree": 3, "disagree": 0}, "mean_difference": 0.0633, "mean_absolute_difference_as_percent_of_the_mean_size": 9.0, "mean_absolute_difference_in_changes_between_members_as_percent_of_their_mean_size": 13.3}, "ωB97M-V against r²SCAN+rVV10": {"on_each_member's_sign": {"agree": 3, "disagree": 0}, "on_each_pair's_order": {"agree": 3, "disagree": 0}, "mean_difference": 0.08, "mean_absolute_difference_as_percent_of_the_mean_size": 11.3, "mean_absolute_difference_in_changes_between_members_as_percent_of_their_mean_size": 6.7}, "CCSD(T) on a cluster against r²SCAN+rVV10": {"on_each_member's_sign": {"agree": 3, "disagree": 0}, "on_each_pair's_order": {"agree": 3, "disagree": 0}, "mean_difference": 0.09, "mean_absolute_difference_as_percent_of_the_mean_size": 12.7, "mean_absolute_difference_in_changes_between_members_as_percent_of_their_mean_size": 10.0}, "RPBE against r²SCAN+rVV10": {"on_each_member's_sign": {"agree": 3, "disagree": 0}, "on_each_pair's_order": {"agree": 3, "disagree": 0}, "mean_difference": 0.397, "mean_absolute_difference_as_percent_of_the_mean_size": 56.1, "mean_absolute_difference_in_changes_between_members_as_percent_of_their_mean_size": 6.7}}}, {"quantity": "the reaction energy, in eV", "methods_and_checks": ["Plane-wave PAW DFT on slabs in the DFT code, with no zero-point terms. A learned potential proposed the structures, r²SCAN+rVV10 converged them, and any other method is a single point on those. Where 17 saddles from the same search were set against experiments, mostly for small molecules on silicon and metals, r²SCAN+rVV10's energy from the gas was off by 0.38 eV on average (70% of their mean size), and too low in 16. Against seven measured activation energies of eliminations from silanes, halodisilanes and germanes in the gas, r²SCAN+rVV10 with zero-point terms was off by 0.18 eV on average (8%), and missed our mark on the changes between like reactions (0.28 eV off, or about 100% of their mean size). On those molecules ωB97M-V (7%) and CCSD(T) (5%) met our marks. The highest step of one atom's removal didn't predict the measured activation energies of eight whole etches of Si and SiO₂, and missed our mark. Three of those, all by halogens or their atoms, had a stage for which no path to a stable product was found, and the other five were off by 0.8 eV on average (about 80%). RPBE has no dispersion term, so can put a state that dispersion binds, as it does a large adsorbed molecule, far too high. The methods' agreement is therefore also counted without it. A value “on a cluster” is a hybrid's on the slab, corrected to the named method on a cluster that is cut from it, and so isn't independent of that hybrid's."], "members": [{"member": "HCl", "note": "Its own record lists a doubt. It's to the lowest product found, which is at another bond or site than the path. The path's own is +0.26 eV in r²SCAN+rVV10.", "r²SCAN+rVV10": 0.02, "CCSD(T) on a cluster": 0.13, "HSE06-D3(BJ)": -0.04, "rev-vdW-DF2": -0.04, "RPBE": -0.09, "ωB97M-V": 0.04}, {"member": "HF", "note": "Its own record lists a doubt. It's to the lowest product found, which is at another bond or site than the path. The path's own is -0.31 eV in r²SCAN+rVV10.", "r²SCAN+rVV10": -0.53, "CCSD(T) on a cluster": -0.45, "HSE06-D3(BJ)": -0.48, "rev-vdW-DF2": -0.53, "RPBE": -0.58, "ωB97M-V": -0.48}, {"member": "H₂O", "note": "Its own record lists a doubt. It's to the lowest product found, which is at another bond or site than the path. The path's own is -0.24 eV in r²SCAN+rVV10.", "r²SCAN+rVV10": -0.4, "CCSD(T) on a cluster": -0.31, "HSE06-D3(BJ)": -0.42, "rev-vdW-DF2": -0.44, "RPBE": -0.35, "ωB97M-V": -0.36}], "agreement": {"margin": 0.03, "all methods but CCSD(T) on a cluster and RPBE": {"on_each_member's_sign": {"agree": 2, "disagree": 1}, "on_each_pair's_order": {"agree": 3, "disagree": 0}}, "all methods": {"on_each_member's_sign": {"agree": 2, "disagree": 1}, "on_each_pair's_order": {"agree": 3, "disagree": 0}}, "HSE06-D3(BJ) against r²SCAN+rVV10": {"on_each_member's_sign": {"agree": 2, "disagree": 0, "too_close_to_tell": 1}, "on_each_pair's_order": {"agree": 3, "disagree": 0}, "mean_difference": -0.01, "mean_absolute_difference_as_percent_of_the_mean_size": 13.7, "mean_absolute_difference_in_changes_between_members_as_percent_of_their_mean_size": 20.0}, "rev-vdW-DF2 against r²SCAN+rVV10": {"on_each_member's_sign": {"agree": 2, "disagree": 0, "too_close_to_tell": 1}, "on_each_pair's_order": {"agree": 3, "disagree": 0}, "mean_difference": -0.0333, "mean_absolute_difference_as_percent_of_the_mean_size": 10.5, "mean_absolute_difference_in_changes_between_members_as_percent_of_their_mean_size": 10.9}, "ωB97M-V against r²SCAN+rVV10": {"on_each_member's_sign": {"agree": 2, "disagree": 0, "too_close_to_tell": 1}, "on_each_pair's_order": {"agree": 3, "disagree": 0}, "mean_difference": 0.0367, "mean_absolute_difference_as_percent_of_the_mean_size": 11.6, "mean_absolute_difference_in_changes_between_members_as_percent_of_their_mean_size": 5.5}, "CCSD(T) on a cluster against r²SCAN+rVV10": {"on_each_member's_sign": {"agree": 2, "disagree": 0, "too_close_to_tell": 1}, "on_each_pair's_order": {"agree": 3, "disagree": 0}, "mean_difference": 0.0933, "mean_absolute_difference_as_percent_of_the_mean_size": 29.5, "mean_absolute_difference_in_changes_between_members_as_percent_of_their_mean_size": 5.5}, "RPBE against r²SCAN+rVV10": {"on_each_member's_sign": {"agree": 2, "disagree": 0, "too_close_to_tell": 1}, "on_each_pair's_order": {"agree": 3, "disagree": 0}, "mean_difference": -0.0367, "mean_absolute_difference_as_percent_of_the_mean_size": 22.1, "mean_absolute_difference_in_changes_between_members_as_percent_of_their_mean_size": 29.1}}}]}